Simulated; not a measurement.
{"formula": "MgGaAlTe2Se2", "space_group": "P1", "property": "Raman spectrum", "method": {"name": "harmonic modes at Γ, from force constants by displacements in r²SCAN+rVV10, and Born charges and Raman tensors by perturbation theory in r²SCAN, with Placzek's formula for a powder's areas at 532 nm and 300 K, off resonance", "program": "The DFT code, with our own scripts for the modes, their symmetries and their areas", "known_error": "In our tests on 40 insulators, half of 110 measured Raman lines were met within 1.4%, and nine in ten within 7%; the line of largest area was the one that is measured strongest in 8 of 10 crystals (whose spectra we took from memory), and no efficiency was set against a measured one."}, "notes": ["Strongest means of largest area. Widths aren't calculated, and a narrow line may stand taller.", "Only a few kinds of bond are examined in naming a mode's motion, so it may also stretch others.", "Stability away from Γ wasn't calculated.", "The values leave out spin–orbit coupling.", "The remaining notes are on the crystal's structure and ground state.", "The gap in r²SCAN+rVV10 is typically 20 to 30% too narrow, by our tests."], "caution": "Some of these results are doubtful; see the notes after them.", "values": {"lines_allowed_by_symmetry": 18, "strongest_line_cm-1": 116, "strongest_line_percent_of_area": 36, "strongest_line_efficiency_1e-9_per_cm_per_sr": 2300, "total_efficiency_1e-9_per_cm_per_sr": 6600, "lines": [{"frequency_cm-1": 69, "symmetry": "A", "area_percent_of_strongest": 26, "kinetic_energy_and_motion": "Te 61%, Se 24%"}, {"frequency_cm-1": 71, "symmetry": "A", "area_percent_of_strongest": 37, "kinetic_energy_and_motion": "Te 51%, Se 33%"}, {"frequency_cm-1": 89, "symmetry": "A", "area_percent_of_strongest": 10, "kinetic_energy_and_motion": "Te 39%, Se 25%, Ga 22%"}, {"frequency_cm-1": 98, "symmetry": "A", "area_percent_of_strongest": 7, "kinetic_energy_and_motion": "Te 43%, Se 26%, Ga 22%"}, {"frequency_cm-1": 99, "symmetry": "A", "area_percent_of_strongest": 16, "kinetic_energy_and_motion": "Te 44%, Se 31%"}, {"frequency_cm-1": 116, "symmetry": "A", "area_percent_of_strongest": 100, "kinetic_energy_and_motion": "Se 61%, Te 35%"}, {"frequency_cm-1": 117, "symmetry": "A", "area_percent_of_strongest": 26, "kinetic_energy_and_motion": "Se 61%, Te 29%"}, {"frequency_cm-1": 153, "symmetry": "A", "area_percent_of_strongest": 32, "kinetic_energy_and_motion": "Se 52%, Te 43%"}, {"frequency_cm-1": 175, "symmetry": "A", "area_percent_of_strongest": 7, "kinetic_energy_and_motion": "Se 52%, Te 38%"}, {"frequency_cm-1": 209, "symmetry": "A", "area_percent_of_strongest": 5, "kinetic_energy_and_motion": "Ga 64%, Te 31%"}, {"frequency_cm-1": 219, "symmetry": "A", "area_percent_of_strongest": 2, "kinetic_energy_and_motion": "Ga 52%, Se 39%; stretches Ga–Se"}, {"frequency_cm-1": 234, "symmetry": "A", "area_percent_of_strongest": 3, "kinetic_energy_and_motion": "Ga 46%, Se 39%; stretches Ga–Se"}, {"frequency_cm-1": 243, "symmetry": "A", "area_percent_of_strongest": 3, "kinetic_energy_and_motion": "Mg 71%"}, {"frequency_cm-1": 257, "symmetry": "A", "area_percent_of_strongest": 4, "kinetic_energy_and_motion": "Mg 83%"}, {"frequency_cm-1": 277, "symmetry": "A", "area_percent_of_strongest": "<1", "kinetic_energy_and_motion": "Mg 58%, Al 20%, Se 19%"}, {"frequency_cm-1": 299, "symmetry": "A", "area_percent_of_strongest": "<1", "kinetic_energy_and_motion": "Al 63%, Mg 24%"}, {"frequency_cm-1": 340, "symmetry": "A", "area_percent_of_strongest": 3, "kinetic_energy_and_motion": "Al 85%; stretches Al–Se"}, {"frequency_cm-1": 349, "symmetry": "A", "area_percent_of_strongest": 1, "kinetic_energy_and_motion": "Al 83%; stretches Al–Se"}], "optical_modes_by_where_symmetry_allows_them": {"Raman and infrared": "18A"}, "mean_electronic_permittivity": 6.33}, "structure": {"cell": {"a": 5.929, "b": 5.993, "c": 6.935, "alpha": 114.31, "beta": 114.51, "gamma": 90.22}, "sites": [["Mg", "1a", 0, 0, 0], ["Ga", "1a", 0.5007, 0.4612, 0.0058], ["Al", "1a", 0.7255, 0.2263, 0.5034], ["Te", "1a", 0.1303, 0.5826, 0.7235], ["Te", "1a", 0.8858, 0.8428, 0.2822], ["Se", "1a", 0.3891, 0.3687, 0.2694], ["Se", "1a", 0.5996, 0.1052, 0.7407]], "relaxed_in": "r²SCAN+rVV10", "starting_structure": "a calculated one from the Open Quantum Materials Database"}, "ground_state": {"method": "r²SCAN+rVV10", "program": "dft", "energy_above_hull_meV_per_atom": 45, "magnetic_order": "none"}, "notes_on_the_results": {"notes": ["A spectrum might not resolve the strongest and the line at 117.2 cm⁻¹. As one line, they would have an efficiency of 2965 × 10⁻⁹ per cm and steradian, but only vibrations that symmetry makes equal count as one line here.", "In the vibration at 116 cm⁻¹, with the largest move of an atom taken as 0.1 Å, the first-order changes of length include +0.02 Å for Al–Se (2.41 Å long), +0.01 to +0.02 Å for Ga–Se (2.43 to 2.44 Å long), +0.02 to +0.04 Å for Mg–Se (2.58 Å long), +0.01 to +0.02 Å for Ga–Te (2.61 Å long), +0.02 to +0.03 Å for Al–Te (2.62 Å long) and +0.03 Å for Mg–Te (2.79 to 2.80 Å long).", "For the three strongest lines, the sites with at least 15% of the kinetic energy are: Se1 (47%) and Te2 (28%) in the A line at 116 cm⁻¹; Te2 (36%), Se1 (24%) and Te1 (15%) in the A line at 71 cm⁻¹; Se1 (26%), Se2 (26%), Te1 (22%) and Te2 (21%) in the A line at 153 cm⁻¹. An element's sites are numbered in the structure's order.", "With a least direct gap of only 2.36 eV in r²SCAN+rVV10, the Raman strengths are rough, and in our test a gap of 1.2 eV gave ZnO the wrong strongest line. They grow fast as a gap narrows, so any error in the gap shows in them, and a laser of 2.33 eV that is near the real gap, or above it, gives other strengths, by resonance.", "Polar modes are given at their transverse frequencies, with only the Raman area that is scattered within about 15 cm⁻¹ of those. Their longitudinal and oblique waves scatter at other frequencies, up to 368 cm⁻¹, and are left out of the lines, the total and the shares."]}, "run_times": {"this_property": ["r²SCAN+rVV10 finite-difference Γ-point phonons with their ground state (7 atoms, 96 k-points): 96 s on 16 vCPUs (AMD EPYC).", "r²SCAN DFPT permittivity and Born charges with their ground state (7 atoms, 96 k-points, further k-points of its own for the field's response): 27 s on 16 vCPUs (AMD EPYC).", "r²SCAN DFPT Raman tensors and χ⁽²⁾ with their ground state (7 atoms, 4×4×4 k-mesh, 180-point k-mesh for the density and further k-points of its own for the field's response): 3.3 min on 16 vCPUs (AMD EPYC).", "Together these used 86 vCPU-minutes."]}}